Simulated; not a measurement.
{"fragment": "CH3CC", "formula": "C3H3", "face": "Al₃Ta(110)", "about": "Part of a network of reactions for the thermal atomic layer deposition of Al3Ta on itself. The slab was cut from the crystal at rev-vdW-DF2's lattice (a = 3.846, c = 8.550 Å), and is 8.1 Å thick, with its lowest 57% of atoms held and Al outermost. In rev-vdW-DF2 it had the lowest surface energy of 23 endings of 9 low-index faces that aren't polar, each in its smallest cell, at chemical potentials midway between those of the film's equilibria with its two neighbouring solids. In rev-vdW-DF2's tests of this slab with Cl, CO and an adatom, a finer k-mesh than the energies' moved an energy of adsorption by up to 0.01 eV (0.7%), a wider cell (where the site was the same) by 0.01 eV (0.6%), and more held layers by 0.04 eV (2.3%), where the percentages are of those energies' mean size.", "method": "Plane-wave PAW DFT. rev-vdW-DF2 made the structures and vibrations, from starts that learned potentials proposed, and r²SCAN+rVV10, optB88-vdW and RPBE are single points on those structures. optB88-vdW is close kin to rev-vdW-DF2, so their agreement shows little, and RPBE has no dispersion, so it binds large fragments too weakly. A star marks what is adsorbed. Each fragment is alone in its cell on a clean face, where a film that grows is crowded and rough. Energies are electronic, with no zero-point energy unless they say so. The slab is Al66Ta18, with its lowest 48 atoms held, in a cell of 1.40 nm² by 25 Å, with a dipole correction. Its k-mesh is 2×2 shifted for structures and 3×3 for energies, which are extrapolated from a Gaussian smearing of 0.2 eV. Each energy had a search for lower electronic states. rev-vdW-DF2's also tested for a magnet, and the other methods have spin only where it found one. Free molecules and solids were relaxed in rev-vdW-DF2 too, in cells and meshes of their own, and each method has one cutoff for them and the slab. Atoms count as bonded within 1.22 times the sum of their covalent radii plus 0.1 Å, and hollows of different stacking aren't told apart. Wavenumbers are with the slab held still, so by the reduced mass the stretch of a bond to one of its atoms is too low, by up to about half where that atom is much the lighter.", "search": "The learned potential PET-MAD relaxed 112 starts, which were made by docking it at random sites. It then tried 64 changes to the lowest. Another learned potential relaxed 144 more starts. DFT relaxed 5 of the proposed structures.", "known_errors": ["Against 9 binding energies of H, O and small molecules on Ru, Rh and Ir, derived from measurements, the mean absolute error was 0.33 eV (29% of the mean size) in rev-vdW-DF2, 0.49 (43%) in r²SCAN+rVV10, 0.33 (29%) in optB88-vdW and 0.29 (25%) in RPBE. In rev-vdW-DF2, all of them were too strong. RPBE's error is mostly that of NH₃ and two alkanes, which it binds too weakly or not at all. In rev-vdW-DF2, 7 differences between them of over 0.2 eV (0.61 on average) were 25% off, and 100% had the right sign. So rev-vdW-DF2 missed our pass mark (0.2 eV and 25%, with differences under 50% off and 85% right in sign). Trends between faces are barely tested. No measured case had a halogen, a precursor or a large ligand, or was on Mo or a compound.", "A random 75 early fragments were searched again, about three times as hard and from another seed. In rev-vdW-DF2 that found a state over 0.1 eV lower (3% of a mean formation energy) in 6 of them, by at most 0.8 eV. The larger ones among them had had about 50 to 65 starts on PET-MAD, where later ones have 112."], "formation_energy_eV": {"reaction": "3 CH4(g) → CH3CC* + 4.5 H2(g)", "rev-vdW-DF2": 3.71, "r²SCAN+rVV10": 4.14, "optB88-vdW": 3.66, "RPBE": 4.48, "range": "0.82 eV, 21% of their mean size (0.48 eV without RPBE)", "signs": "agree"}, "in_rev-vdW-DF2": {"bonded": "C to 2 Al and 1 Ta; C to 2 Al", "bonds_to_the_slab_Å": {"C1–Ta(s)": [2.04], "C1–Al(s)": [2.15, 2.15], "C2–Al(s)": [2.12, 2.13]}, "own_bonds_Å": {"C1–C2": 1.35, "C2–C3": 1.5, "C3–H4": 1.1, "C3–H5": 1.1, "C3–H6": 1.1}, "bader_charge_e": -1.84, "bader_charges_e": {"C1": -1.12, "C2": -0.83, "C3": 0.06, "H4": 0.02, "H5": 0.02, "H6": 0.02}, "work_function_eV": {"clean": 4.01, "with_it": 3.77}, "d_band_centre_of_the_bonded_atoms_when_clean_eV": 0.47, "largest_move_of_a_slab_atom_Å": 0.21, "wavenumbers_cm-1": "108 114 129 282 298 361 420 560 894 970 1027 1345 1418 1433 1501 2917 2974 3015", "poses_and_their_eV_above_it_on_the_structures_mesh": [["C to 2 Al and 1 Ta; C to 2 Al", 0.0], ["C to 3 Al and 1 Ta; C to 2 Al", 0.29], ["C to 2 Al; C to 1 Al", 0.36], ["C to 2 Al and 1 Ta; C to 1 Al and 1 Ta", 0.39]], "structure_Å": "C1 0.00 0.00 0.68; C2 0.00 1.01 1.58; C3 0.00 1.14 3.07; H4 -0.88 0.64 3.50; H5 0.90 0.66 3.50; H6 -0.01 2.19 3.38; Ta(s) 0.00 -0.81 -1.19; Al(s) -1.47 1.45 0.11; Al(s) 1.47 1.46 0.11"}, "run_times": ["a search for a fragment's poses with the learned potential PET-MAD (90 atoms): 480 s on 16 vCPUs (Intel Xeon).", "relaxations with a learned potential, and not DFT (90 atoms): 22 s on one shared H100.", "rev-vdW-DF2 relaxation of a slab, 6 runs (84 to 90 atoms): 35 to 378 s each on 16 vCPUs (AMD EPYC, Intel Xeon).", "rev-vdW-DF2 single point on a slab, with a search for lower electronic states, 3 runs (84 to 90 atoms): 18 to 350 s each on 16 vCPUs (AMD EPYC, Intel Xeon).", "r²SCAN+rVV10 single point on a slab, with a search for lower electronic states, 2 runs (84 to 90 atoms): 126 to 154 s each on 16 vCPUs (AMD EPYC).", "optB88-vdW single point on a slab, with a search for lower electronic states, 2 runs (84 to 90 atoms): 29 to 57 s each on 16 vCPUs (AMD EPYC).", "RPBE single point on a slab, with a search for lower electronic states, 2 runs (84 to 90 atoms): 28 to 321 s each on 16 vCPUs (AMD EPYC, Intel Xeon).", "rev-vdW-DF2 force constants of an adsorbate by finite differences in the DFT code (90 atoms): 530 s on 16 vCPUs (AMD EPYC)."]}